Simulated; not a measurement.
{"formula": "KTl2UCl6", "space_group": "C2/m", "property": "effective masses", "method": {"name": "r²SCAN+U without spin–orbit coupling or phonons, as the bare bands' conductivity masses, averaged over each edge's carriers at 300 K", "program": "The DFT code and BoltzTraP2 26.3.1"}, "notes": ["A carrier's mass is the harmonic mean over directions.", "The distance to the next band is the least at one k-point, among the states within 0.1 eV of the edge.", "A density-of-states mass is that of one band with both spins which would hold as many carriers.", "The moments are held in their order, which a real crystal may have lost at 300 K. Another order, even of nearly the same energy, can halve or double a heavy mass.", "Values are capped at 50 mₑ. A heavier mass is only rough, and the interpolation's noise can make it far too light.", "These masses can depend strongly on the U, and with the same U two codes differed by a quarter in one of our tests. Real carriers in such a crystal may hop as small polarons, which are left out.", "In reality an actinide's 5f bands are much changed by spin–orbit coupling and by correlation, which are left out, so the figures for any edge that is made of them are only a rough guide.", "Coordinates of k are in the reciprocal axes of the conventional cell.", "The remaining notes are on the crystal's structure and ground state.", "The ground state's moments on uranium are the spins alone, without the orbital moments that spin–orbit coupling brings. The real moments on uranium, and their order, may be quite different, or they may vanish.", "In our tests on UO₂, CeO₂ and CeF₃, the gap in r²SCAN+U was about 1 to 3 eV too narrow (against the measured gaps in Chen and Kaltsoyannis, J. Phys. Chem. C 126, 11426, 2022; Lukens et al., Chemical Science, 2023; and Itoh et al., Journal of Luminescence, 2009).", "With spin–orbit coupling a gap in r²SCAN+U is usually too narrow, so it needn't be nearer the real one than the gap without.", "r²SCAN+U can choose the wrong magnetic order, or give one to a crystal that really has none."], "caution": "Some of these results are doubtful; see the notes after them.", "structure": {"cell": {"a": 13.272, "b": 7.755, "c": 7.972, "beta": 123.62}, "sites": [["K", "2a", 0, 0, 0], ["Tl", "4i", 0.2471, 0, 0.7144], ["U", "2d", 0, 0.5, 0.5], ["Cl", "4i", 0.2722, 0, 0.1484], ["Cl", "8j", 0.0778, 0.2534, 0.3447]], "relaxed_in": "r²SCAN+U (U = 1 eV on uranium)", "starting_structure": "a calculated one from the Alexandria database"}, "values": {"electron_mass_mₑ": 0.68, "electron_masses_by_direction_mₑ": {"at 3° from the normal to the bc plane": 0.52, "along b": 0.64, "at 3° from c": 1.1}, "electron_density_of_states_mass_mₑ": 0.58, "effective_density_of_conduction_states_at_300_K_per_cm3": 1.1e+19, "conduction_bottom_at": "zone-boundary point k = (1, 0, 0)", "distance_to_the_next_conduction_band_of_its_spin_eV": 0.87, "distance_to_the_conduction_bottom_of_the_other_spin_eV": 0.02, "hole_mass_mₑ": "over 50", "hole_masses_by_direction_mₑ": {"along b": "over 50", "at 8° from c": "over 50", "at 8° from the normal to the bc plane": "over 50"}, "hole_density_of_states_mass_mₑ": 22, "effective_density_of_valence_states_at_300_K_per_cm3": 2.5e+21, "valence_top_at": "near k = (0, 0.36, 0)", "distance_to_the_next_valence_band_of_its_spin_eV": 0.0, "distance_to_the_valence_top_of_the_other_spin_eV": 2.94}, "ground_state": {"method": "r²SCAN+U", "program": "dft", "energy_above_hull_meV_per_atom": 42, "magnetic_order": "ferromagnetic", "kind_of_order_is_decided_in_this_method": false}, "notes_on_the_results": {"notes": ["Holes, whose edge lies at a point near k = (0, 0.36, 0): 97 mₑ along b, 100 at 8° from c and 180 at 8° from the normal to the bc plane, with a harmonic mean of 120. Their density-of-states mass, that of one band with both spins which would hold as many carriers as all their valleys do, is 21.6 mₑ. At the edge's own wavevector, the next band of its spin lies 0.04 eV lower. Among the states within 0.1 eV of the edge, that vertical distance falls to zero. The other spin's edge lies about 2.94 eV lower.", "The remaining notes are on the crystal's structure and ground state.", "The magnetic order is undecided, since the lowest states are too close to rank with confidence. The spins lie 7.7 Å or more apart and hardly couple, so they would be paramagnetic at all but the lowest temperatures."], "on_the_method": {"known_error": "We have no test on magnets or on bands as narrow as its holes', whose masses depend strongly on the functional and the U, and whose real carriers often hop as small polarons."}}, "run_times": {"this_property": ["r²SCAN+U single point with band energies, 6 runs (10 atoms, 128 k-points, spin-polarised): from 12 s (bands at 1 k-point) to 78 s (bands at 320 k-points) on 16 vCPUs, summing to 3.9 min.", "BoltzTraP2, band interpolation and Boltzmann transport (10 atoms, 5 bands, 305 irreducible k-points): 4 s on 4 vCPUs (AMD EPYC).", "Together these used 63 vCPU-minutes."]}}